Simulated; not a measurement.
{"formula": "NbN2F5", "space_group": "Imm2", "property": "orbital make-up of the electronic states", "method": {"name": "r²SCAN+rVV10, with Löwdin's projections of the states", "program": "our DFT code", "known_error": "In our tests on 61 crystals, our DFT code and VASP agreed within 0.05 eV on a centre and 1 point on a share nine times in ten, but another choice of orbitals often changes a share by 10 to 60% of itself, and typically moves a centre by 0.1 eV, or by 0.3 for an early metal's d and 0.7 for a metal's p."}, "notes": ["Our DFT code projects the states on free atoms' orbitals, made orthogonal by Löwdin's method, and our own script averages over energy, so counts and shares are approximate.", "A shell's centre is the mean energy of the middle 80% of its filled states, over all its element's atoms, and its marks are the means around their 10% and 90% points. Its count includes its share of the bonds, so a formally empty shell has one too.", "What a shell has below the lowest energy that is counted, as in the 2s bands of N, O and F, is left out, so its count can be short.", "Energies are from the valence-band top, and states are counted down to −12 eV. A shell may have gaps between its marks, so its centre is a mean and needn't be a level. Weight in a distant band can pull a mark far out, and the centre too.", "The shares of the highest filled and the lowest empty state are means over any states that are degenerate with them. Those within 0.3 eV can differ, since a flatter band nearby can outweigh that state.", "The rest of the states lies in shells that aren't named, such as most elements' outer s, or in no orbital, as between the atoms. Most metals' empty p shells aren't projected on, so their neighbours' counts and shares take in part of that weight.", "The remaining notes are on the crystal's structure and ground state.", "The gap of a halide in r²SCAN+rVV10 is typically 25 to 35% too narrow, by our tests."], "values": {"filled_shells": {"Nb 4d": {"electrons_per_atom": 2.2, "centre_eV": -3.02, "lower_mark_eV": -4.3, "upper_mark_eV": -1.6}, "N 2p": {"electrons_per_atom": 3.0, "centre_eV": -1.75, "lower_mark_eV": -3.8, "upper_mark_eV": -0.3}, "F 2p": {"electrons_per_atom": 5.4, "centre_eV": -1.59, "lower_mark_eV": -3.6, "upper_mark_eV": -0.3}}, "shares_within_0.3_eV_of_the_valence_band_top_percent": {"F 2p": 69, "N 2p": 20, "the rest": 11}, "shares_within_0.3_eV_of_the_conduction_band_bottom_percent": {"Nb 4d": 72, "F 2p": 24, "the rest": 4}, "shares_of_the_highest_filled_state_percent": {"F 2p": 100}, "shares_of_the_lowest_empty_state_percent": {"Nb 4d": 74, "F 2p": 23, "the rest": 3}}, "structure": {"cell": {"a": 7.185, "b": 8.498, "c": 4.198}, "sites": [["Nb", "2a", 0, 0, 0], ["N", "4c", 0.4239, 0, 0.4026], ["F", "2a", 0, 0, 0.4517], ["F", "8e", 0.1786, 0.152, 0.912]], "relaxed_in": "r²SCAN+rVV10", "starting_structure": "a calculated one from the Alexandria database"}, "ground_state": {"method": "r²SCAN+rVV10", "program": "our DFT code", "energy_above_hull_meV_per_atom": 61, "magnetic_order": "none"}, "run_times": {"this_property": ["Our DFT code, r²SCAN+rVV10 single point with density of states (8 atoms, 7×7×7 k-mesh, 15×15×15 k-mesh for the density of states): 24 s on 16 vCPUs (AMD EPYC)."]}}